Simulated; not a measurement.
{"formula": "BaPd2Sb2", "space_group": "P2_1/m", "property": "electric field gradients and quadrupole couplings", "method": {"name": "r²SCAN+rVV10", "program": "our DFT code", "known_error": "In our tests on 74 crystals, 83 quadrupole couplings of various elements lay typically 10% from the measured ones, and within 25% four times in five, though small ones can be far off."}, "notes": ["The gradients are for atoms at rest. Vzz is the tensor's principal value of largest size. A coupling is the size of eQVzz/h, for the isotope's tabulated quadrupole moment Q (Stone, IAEA, INDC(NDS)-0833, 2021). A site's number counts its element's sites in the structure's order.", "Spin–orbit coupling is left out, which can move the gradients at and beside Sb. In our tests it moved some heavy elements' by next to nothing, and Bi's in Bi₂Se₃ by over half."], "caution": "Some of these results are doubtful; see the notes after them.", "values": {"sites": {"Ba": {"Vzz_1e21_V_per_m2": 1.77, "asymmetry": 0.15, "isotope": "137Ba", "quadrupole_coupling_size_MHz": 10.1, "highest_NQR_line_MHz": 5.06}, "Pd1": {"Vzz_1e21_V_per_m2": -1.49, "asymmetry": 0.18, "isotope": "105Pd", "quadrupole_coupling_size_MHz": 23.8, "highest_NQR_line_MHz": 7.1}, "Pd2": {"Vzz_1e21_V_per_m2": 1.34, "asymmetry": 0.75, "isotope": "105Pd", "quadrupole_coupling_size_MHz": 21.3, "highest_NQR_line_MHz": 5.88}, "Sb1": {"Vzz_1e21_V_per_m2": 5.27, "asymmetry": 0.23, "Vzz_axis": "at 80° to its shortest bond (to Pd)", "isotope": "121Sb", "quadrupole_coupling_size_MHz": 69.1, "highest_NQR_line_MHz": 20.5}, "Sb2": {"Vzz_1e21_V_per_m2": -23.4, "asymmetry": 0.07, "Vzz_axis": "along c", "isotope": "121Sb", "quadrupole_coupling_size_MHz": 307, "highest_NQR_line_MHz": 92.1}}}, "structure": {"cell": {"a": 4.761, "b": 4.737, "c": 10.713, "beta": 90.79}, "sites": [["Ba", "2e", 0.246, 0.25, 0.2446], ["Pd", "2e", 0.249, 0.25, 0.6234], ["Pd", "2e", 0.781, 0.25, 0.0003], ["Sb", "2e", 0.2683, 0.25, 0.8773], ["Sb", "2e", 0.7471, 0.25, 0.4998]], "relaxed_in": "r²SCAN+rVV10", "starting_structure": "a calculated one from the Alexandria database"}, "ground_state": {"method": "r²SCAN+rVV10", "program": "our DFT code", "energy_above_hull_meV_per_atom": 0, "magnetic_order": "none"}, "notes_on_the_results": {"notes": ["By Löwdin's projections, Sb1's p orbital along the axis of Vzz holds 1.14 electrons, and the two across it 1.18 each on average; Sb2's p orbital along the axis of Vzz holds 1.28 electrons, and the two across it 1.04 each on average. These counts move charge from anions to cations, so they compare only between sites with like neighbours, and to about 0.03 electron. In our tests such counts followed large changes of a gradient, but not always those of about 10%.", "The gradient at Pd1 and Pd2 is what is left of large parts that cancel. In our repeats of gradients over 0.3 × 10²¹ V/m² that passed our other checks, our DFT code's and VASP's sizes differed by over a quarter at 3 of 36 sites of Pd and 12 of 55 of Pt.", "At Ba, Pd1 and Pd2, a coarser mesh of k-points may change the gradient by up to a quarter, or by 0.04 × 10²¹ V/m² where it is small."]}, "run_times": {"this_property": ["Our DFT code, r²SCAN+rVV10 single point with electric field gradients, 2 runs (10 atoms): 39 s (756 k-points) and 97 s (1,620 k-points) on 16 vCPUs (Intel Xeon).", "Our DFT code, r²SCAN+rVV10 single point (10 atoms, 384 k-points): 33 s on 16 vCPUs (Intel Xeon).", "Together these used 45 vCPU-minutes."]}}